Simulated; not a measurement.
{"formula": "CeAl2", "space_group": "Fd-3m", "property": "relaxed structure and ground state", "method": {"name": "SCAN", "program": "VASP 6.6.1", "in_general": "The crystal is relaxed with density functional theory in VASP, a plane-wave PAW code, using SCAN, a meta-GGA functional, with spin. DFT starts from a learned potential's guess (PET-MAD or PET-OMat) where that lies near the starting structure, and from the starting structure too where the guess goes far. A few collinear magnetic orders are tried wherever a moment survives, and the relaxation keeps the starting symmetry unless such an order lowers it. All this is at 0 K, for perfectly ordered crystals, without zero-point energy, spin–orbit coupling, a Hubbard U or long-range dispersion forces. VASP gives the energies, forces and stresses, and our own optimiser moves the atoms and the cell, with the stress corrected for the finite cutoff."}, "notes": ["Ce's 4f electrons are in the valence. Functionals often place such levels poorly, and we haven't tested SCAN on them."], "caution": "Some of these results are doubtful; see the notes after them.", "structure": {"origin_choice": 2, "cell": {"a": 7.937}, "sites": [["Ce", "8a", 0.125, 0.125, 0.125], ["Al", "16d", 0.5, 0.5, 0.5]], "relaxed_in": "SCAN", "starting_structure": "a measured one from the Crystallography Open Database", "before_relaxation": {"space_group": "Fd-3m", "origin_choice": 2, "cell": {"a": 8.05}, "sites": [["Ce", "8a", 0.125, 0.125, 0.125], ["Al", "16d", 0.5, 0.5, 0.5]]}}, "values": {"volume_Å3_per_atom": 20.84, "density_g_per_cm3": 5.16, "formation_energy_eV_per_atom": -0.505, "band_gap_eV": 0.0, "magnetic_order": "ferromagnetic", "net_spin_moment_μB_per_formula_unit": 1.31, "largest_atomic_spin_moment_μB": 1.02}, "measured": ["Measured at an unlisted temperature: a = 8.050 Å (Lees and Coles, Journal of Magnetism and Magnetic Materials 116, 386, 1992; COD 1540243). The relaxed volume is 4.2% smaller."], "notes_on_the_results": {"notes": ["Relaxed CeAl₂: space group Fd-3m, 6 atoms in the primitive cell, 20.84 Å³ per atom, 5.16 g/cm³", "Neighbours: Ce has 12 Al at 3.29 Å and 4 Ce at 3.44 Å. Al has 6 Al at 2.81 Å and 6 Ce at 3.29 Å [icosahedron].", "Formation energy: −0.505 eV per atom, from fcc Ce (space group Fm-3m) and fcc Al (space group Fm-3m).", "Magnetism: ferromagnetic, with a net moment of 1.31 μB per formula unit (μ₀M = 0.244 T). The moments within atomic spheres, whose radii are about 0.4 of each atom's shortest bond and so grow with it, are Ce 1.02 μB.", "This is the lowest state found from seven collinear starts. On the structure to which parallel spins first relaxed, rougher runs with fewer k-points give the states these energies in meV per Ce, by the share of Ce–Ce pairs that are opposed: parallel, 0; half at 3.44 Å and 2/3 at 5.61 Å, +1.6; 1/4 at 3.44 Å and half at 5.61 Å, +7.2; half at 3.44 Å and half at 5.61 Å, +17.0. With each relaxed and with the full k-points, the best other state lies 6.3 meV per Ce higher. The list leaves out further states, from +35 up.", "Parallel spins gain 23 meV per Ce by a distortion that changes the crystal's symmetry, to which an opposed order led, and the comparison allows for that. Much of that gain may come from another filling of the f orbitals, and not from the atoms' moves.", "That distortion strains the crystal by up to 0.9%, which is averaged out in the structure above.", "Band gap (SCAN): none, so it is a metal. The density of states at the Fermi level, averaged over about 0.1 eV, is 1.14 per eV per atom. Its spin polarisation is 57%, in favour of the majority spin."]}, "run_times": {"this_calculation": ["VASP, SCAN single point, 12 runs: from 49 s (6 atoms, 6×6×6 k-mesh, light settings) to 2.7 h (12 atoms, 108 k-points, spin-polarised, light settings) on 4 vCPUs, summing to 4.1 h.", "VASP, SCAN single point, 2 runs (spin-polarised): 11 min (12 atoms, 216 k-points) and 3.3 h (24 atoms, 64 k-points, light settings) on 16 vCPUs (AMD EPYC).", "The learned potential PET-OMat, finite-difference Hessian to precondition DFT's relaxation, 6 runs: from 9 s to 15 s (both of those: 12 atoms) on 4 vCPUs, summing to 76 s.", "VASP, SCAN relaxation, 6 runs (spin-polarised): from 6.7 min (6 atoms, 6×6×6 k-mesh, 3 steps) to 59 min (12 atoms, 90 k-points, 10 steps) on 16 vCPUs, summing to 2.9 h.", "VASP, SCAN single point with band energies (6 atoms, 7×7×7 k-mesh, bands at 176 k-points, spin-polarised): 6.6 min on 16 vCPUs (AMD EPYC).", "Together these used 120 vCPU-hours."]}}